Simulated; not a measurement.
{"fragment": "WBr2", "formula": "WBr2", "face": "tetragonal WSi₂(112)", "about": "Part of a network of reactions for the thermal atomic layer deposition of WSi2 on itself. The slab was cut from the crystal at rev-vdW-DF2's lattice (a = 3.226, c = 7.858 Å), and is 8.4 Å thick, with its lowest 57% of atoms held and Si outermost. In rev-vdW-DF2 it had the lowest surface energy of 19 endings of 9 low-index faces that aren't polar, each in its smallest cell, at chemical potentials midway between those of the film's equilibria with its two neighbouring solids. In rev-vdW-DF2's tests of this slab with Cl, CO and an adatom, a finer k-mesh than the energies' moved an energy of adsorption by up to 0.005 eV (0.3%), a wider cell (where the site was the same) by 0.04 eV (2.4%), and more held layers by 0.09 eV (5.5%), where the percentages are of those energies' mean size. Its outer atoms shift off their symmetric places, in patterns that lie within 0.02 eV a cell of one another. The film is taken to be this form of the crystal, though it may grow in another, or be amorphous.", "method": "Plane-wave PAW DFT. rev-vdW-DF2 made the structures and vibrations, from starts that learned potentials proposed, and r²SCAN+rVV10, optB88-vdW and RPBE are single points on those structures. optB88-vdW is close kin to rev-vdW-DF2, so their agreement shows little, and RPBE has no dispersion, so it binds large fragments too weakly. A star marks what is adsorbed. Each fragment is alone in its cell on a clean face, where a film that grows is crowded and rough. Energies are electronic, with no zero-point energy unless they say so. The slab is W24Si60, with its lowest 48 atoms held, in a cell of 1.24 nm² by 25 Å, with a dipole correction. Its k-mesh is 2×2 shifted for structures and 3×3 for energies, which are extrapolated from a Gaussian smearing of 0.2 eV. Each energy had a search for lower electronic states. rev-vdW-DF2's also tested for a magnet, and the other methods have spin only where it found one. Free molecules and solids were relaxed in rev-vdW-DF2 too, in cells and meshes of their own, and each method has one cutoff for them and the slab. Atoms count as bonded within 1.22 times the sum of their covalent radii plus 0.1 Å, and hollows of different stacking aren't told apart. Wavenumbers are with the slab held still, so by the reduced mass the stretch of a bond to one of its atoms is too low, by up to about half where that atom is much the lighter.", "search": "The learned potential PET-MAD relaxed 112 starts, which were made by docking it at random sites. It then tried 64 changes to the lowest. Another learned potential relaxed 144 more starts. DFT relaxed 3 of the proposed structures.", "known_errors": ["Against 9 binding energies of H, O and small molecules on Ru, Rh and Ir, derived from measurements, the mean absolute error was 0.33 eV (29% of the mean size) in rev-vdW-DF2, 0.49 (43%) in r²SCAN+rVV10, 0.33 (29%) in optB88-vdW and 0.29 (25%) in RPBE. In rev-vdW-DF2, all of them were too strong. RPBE's error is mostly that of NH₃ and two alkanes, which it binds too weakly or not at all. In rev-vdW-DF2, 7 differences between them of over 0.2 eV (0.61 on average) were 25% off, and 100% had the right sign. So rev-vdW-DF2 missed our pass mark (0.2 eV and 25%, with differences under 50% off and 85% right in sign). Trends between faces are barely tested. No measured case had a halogen, a precursor or a large ligand, or was on Mo or a compound.", "In all 26 whole reactions that were checked against tabulated enthalpies (of metal halides, carbonyls and RuO₄), all four methods put the way from the gaseous precursor to the film too far uphill, by a mean 1.6 to 1.9 eV a molecule (47% to 57% of the mean size). Their spread doesn't show this error, and how it's shared among the steps is unknown.", "A random 75 early fragments were searched again, about three times as hard and from another seed. In rev-vdW-DF2 that found a state over 0.1 eV lower (3% of a mean formation energy) in 6 of them, by at most 0.8 eV. The larger ones among them had had about 50 to 65 starts on PET-MAD, where later ones have 112."], "first_starts_that_became_something_else_on_PET-MAD": {"WBr* + Br*": 8}, "formation_energy_eV": {"reaction": "W(solid) + 2 HBr(g) → WBr2* + H2(g)", "rev-vdW-DF2": -2.46, "r²SCAN+rVV10": -2.68, "optB88-vdW": -2.55, "RPBE": -1.93, "range": "0.75 eV, 31% of their mean size (0.22 eV without RPBE)", "signs": "agree"}, "in_rev-vdW-DF2": {"bonded": "W to 5 Si and 2 W; Br to 1 Si", "bonds_to_the_slab_Å": {"W1–Si(s)": [2.48, 2.51, 2.54, 2.55, 2.6], "W1–W(s)": [3.2, 3.26], "Br3–Si(s)": [2.4]}, "own_bonds_Å": {"W1–Br2": 2.5, "W1–Br3": 2.76}, "bader_charge_e": -0.53, "bader_charges_e": {"W1": 0.49, "Br2": -0.49, "Br3": -0.52}, "work_function_eV": {"clean": 4.63, "with_it": 5.02}, "d_band_centre_of_the_bonded_atoms_when_clean_eV": -0.31, "largest_move_of_a_slab_atom_Å": 0.32, "poses_and_their_eV_above_it_on_the_structures_mesh": [["W to 5 Si and 2 W; Br to 1 Si", 0.0], ["W to 5 Si and 2 W; Br to 1 Si (×2)", 0.03], ["W to 5 Si and 2 W", 0.29]], "structure_Å": "W1 0.00 0.00 0.75; Br2 1.35 -0.06 2.85; Br3 -2.07 0.69 2.44; Si(s) 0.00 -0.02 -1.81; W(s) 2.48 -0.79 -1.22; W(s) -0.79 2.42 -1.20; Si(s) -1.63 -1.61 -0.49; Si(s) 1.60 1.53 -0.35; Si(s) 0.79 -2.26 -0.01; Si(s) -2.32 0.78 0.05"}, "run_times": ["a search for a fragment's poses with the learned potential PET-MAD (87 atoms): 413 s on 16 vCPUs (AMD EPYC).", "relaxations with a learned potential, and not DFT (87 atoms): 10 s on one shared H100.", "rev-vdW-DF2 relaxation of a slab, 4 runs (84 to 87 atoms): 26 to 131 s each on 16 vCPUs (AMD EPYC, Intel Xeon).", "rev-vdW-DF2 single point on a slab, with a search for lower electronic states, 4 runs (84 to 87 atoms): 16 to 784 s each on 16 vCPUs (AMD EPYC, Intel Xeon).", "r²SCAN+rVV10 single point on a slab, with a search for lower electronic states, 2 runs (84 to 87 atoms): 82 to 133 s each on 16 vCPUs (AMD EPYC, Intel Xeon).", "optB88-vdW single point on a slab, with a search for lower electronic states, 2 runs (84 to 87 atoms): 29 to 30 s each on 16 vCPUs (AMD EPYC).", "RPBE single point on a slab, with a search for lower electronic states, 2 runs (84 to 87 atoms): 19 to 25 s each on 16 vCPUs (AMD EPYC).", "rev-vdW-DF2 force constants of an adsorbate by finite differences in the DFT code (87 atoms): 180 s on 16 vCPUs (AMD EPYC)."]}